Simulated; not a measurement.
{"fragment": "BHCl", "formula": "BHCl", "face": "Rh(111)", "about": "Part of a network of reactions for the thermal atomic layer deposition of Rh on itself. The slab was cut from the crystal at rev-vdW-DF2's lattice (a = 3.811 Å), and is 6.6 Å thick, with its lowest 50% of atoms held. In rev-vdW-DF2's tests of this slab with Cl, CO and an adatom, a finer k-mesh than the energies' moved an energy of adsorption by up to 0.01 eV (0.6%), a wider cell (where the site was the same) by 0.04 eV (2.1%), and more held layers by 0.06 eV (3.0%), where the percentages are of those energies' mean size. The clean slab has no moment in rev-vdW-DF2, but r²SCAN+rVV10 has a magnetic state that is 3 meV an atom lower, which isn't used.", "method": "Plane-wave PAW DFT. rev-vdW-DF2 made the structures and vibrations, from starts that learned potentials proposed, and r²SCAN+rVV10, optB88-vdW and RPBE are single points on those structures. optB88-vdW is close kin to rev-vdW-DF2, so their agreement shows little, and RPBE has no dispersion, so it binds large fragments too weakly. A star marks what is adsorbed. Each fragment is alone in its cell on a clean face, where a film that grows is crowded and rough. Energies are electronic, with no zero-point energy unless they say so. The slab is Rh64, with its lowest 32 atoms held, in a cell of 1.01 nm² by 22.5 Å, with a dipole correction. Its k-mesh is 2×2 shifted for structures and 3×3 shifted for energies, which are extrapolated from a Gaussian smearing of 0.2 eV. Each energy had a search for lower electronic states. rev-vdW-DF2's also tested for a magnet, and the other methods have spin only where it found one. Free molecules and solids were relaxed in rev-vdW-DF2 too, in cells and meshes of their own, and each method has one cutoff for them and the slab. Atoms count as bonded within 1.22 times the sum of their covalent radii plus 0.1 Å, and hollows of different stacking aren't told apart. Wavenumbers are with the slab held still, so by the reduced mass the stretch of a bond to one of its atoms is too low, by up to about half where that atom is much the lighter.", "search": "The learned potential PET-MAD relaxed 40 starts, which were made by docking it at random sites. It then tried 16 changes to the lowest. Another learned potential relaxed 96 more starts. DFT relaxed 2 of the proposed structures.", "known_errors": ["Against 9 binding energies of H, O and small molecules on Ru, Rh and Ir, derived from measurements, the mean absolute error was 0.33 eV (29% of the mean size) in rev-vdW-DF2, 0.49 (43%) in r²SCAN+rVV10, 0.33 (29%) in optB88-vdW and 0.29 (25%) in RPBE. In rev-vdW-DF2, all of them were too strong. RPBE's error is mostly that of NH₃ and two alkanes, which it binds too weakly or not at all. In rev-vdW-DF2, 7 differences between them of over 0.2 eV (0.61 on average) were 25% off, and 100% had the right sign. So rev-vdW-DF2 missed our pass mark (0.2 eV and 25%, with differences under 50% off and 85% right in sign). Trends between faces are barely tested. No measured case had a halogen, a precursor or a large ligand, or was on Mo or a compound.", "A random 75 early fragments were searched again, about three times as hard and from another seed. In rev-vdW-DF2 that found a state over 0.1 eV lower (3% of a mean formation energy) in 6 of them, by at most 0.8 eV. The larger ones among them had had about 50 to 65 starts on PET-MAD, where later ones have 112."], "first_starts_that_became_something_else_on_PET-MAD": {"BCl* + H*": 35}, "formation_energy_eV": {"reaction": "BH3(g) + HCl(g) → BHCl* + 1.5 H2(g)", "rev-vdW-DF2": -2.46, "r²SCAN+rVV10": -2.66, "optB88-vdW": -2.38, "RPBE": -1.67, "range": "0.99 eV, 43% of their mean size (0.28 eV without RPBE)", "signs": "agree"}, "in_rev-vdW-DF2": {"bonded": "B to 2 Rh; Cl to 1 Rh", "bonds_to_the_slab_Å": {"B1–Rh(s)": [2.11, 2.11], "Cl3–Rh(s)": [2.41]}, "own_bonds_Å": {"B1–H2": 1.21, "B1–Cl3": 1.91}, "bader_charge_e": -0.0, "bader_charges_e": {"B1": 1.07, "H2": -0.55, "Cl3": -0.52}, "work_function_eV": {"clean": 5.43, "with_it": 5.41}, "d_band_centre_of_the_bonded_atoms_when_clean_eV": -1.77, "largest_move_of_a_slab_atom_Å": 0.08, "wavenumbers_cm-1": "72 73 193 286 415 487 501 855 2476", "structure_Å": "B1 0.00 0.00 1.68; H2 -0.71 0.41 2.56; Cl3 1.52 -0.88 2.42; Rh(s) -0.73 -1.15 0.07; Rh(s) 0.63 1.21 0.07; Rh(s) 2.02 -1.17 0.07"}, "run_times": ["a search for a fragment's poses with the learned potential PET-MAD (67 atoms): 157 s on 16 vCPUs (AMD EPYC).", "relaxations with a learned potential, and not DFT (67 atoms): 15 s on one shared H100.", "rev-vdW-DF2 relaxation of a slab, 3 runs (64 to 67 atoms): 27 to 306 s each on 16 vCPUs (AMD EPYC, Intel Xeon).", "rev-vdW-DF2 single point on a slab, with a search for lower electronic states, 3 runs (64 to 67 atoms): 21 to 929 s each on 16 vCPUs (AMD EPYC, Intel Xeon).", "r²SCAN+rVV10 single point on a slab, with a search for lower electronic states, 2 runs (64 to 67 atoms): 103 to 434 s each on 16 vCPUs (AMD EPYC, Intel Xeon).", "optB88-vdW single point on a slab, with a search for lower electronic states, 2 runs (64 to 67 atoms): 43 to 146 s each on 16 vCPUs (AMD EPYC, Intel Xeon).", "RPBE single point on a slab, with a search for lower electronic states, 2 runs (64 to 67 atoms): 26 to 151 s each on 16 vCPUs (AMD EPYC, Intel Xeon).", "rev-vdW-DF2 force constants of an adsorbate by finite differences in the DFT code (67 atoms): 1,001 s on 16 vCPUs (Intel Xeon)."]}